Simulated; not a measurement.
{"formula": "Ca3MnO4", "space_group": "Pmmm", "property": "Bader charges", "method": {"name": "r²SCAN+U (U = 1.7 eV on Mn), with Bader's analysis of the density", "program": "our DFT code", "known_error": "In our tests on over 100 crystals, our DFT code's and VASP's mean charges of an element differed by 0.01 e in the median, and by about 0.3 e at most, in perchlorates, where our DFT code's match a calculation with all the electrons."}, "notes": ["A Bader charge is not an oxidation state: in a salt it's usually smaller, and in an alloy it also counts how the atoms share the space.", "Our own script averages the atoms' charges, and gives any maximum of the density on a bond between two like atoms of a non-metal or metalloid to those atoms.", "The remaining notes are on the crystal's structure and ground state.", "In our tests on oxides of divalent Mn or Ni, the gap in r²SCAN with a U was mostly too narrow, by up to 1.8 eV.", "r²SCAN+U can choose the wrong magnetic order, or give one to a crystal that really has none."], "values": {"mean_charges_e": {"Ca": 1.52, "Mn": 1.45, "O": -1.5}, "mean_basin_volumes_Å3": {"Ca": 11.3, "Mn": 11.0, "O": 14.9}}, "structure": {"cell": {"a": 3.324, "b": 4.726, "c": 6.64}, "sites": [["Ca", "1a", 0, 0, 0], ["Ca", "2t", 0.5, 0.5, 0.2563], ["Mn", "1c", 0, 0, 0.5], ["O", "1e", 0, 0.5, 0], ["O", "1g", 0, 0.5, 0.5], ["O", "2s", 0.5, 0, 0.2617]], "relaxed_in": "r²SCAN+U (U = 1.7 eV on Mn)", "starting_structure": "a calculated one from the Open Quantum Materials Database"}, "ground_state": {"method": "r²SCAN+U", "program": "our DFT code", "energy_above_hull_meV_per_atom": 21, "magnetic_order": "antiferromagnetic"}, "run_times": {"this_property": ["Our DFT code, r²SCAN+U single point with Bader charges (16 atoms, 192 k-points, spin-polarised): 16 s on 16 vCPUs (Intel Xeon)."]}}